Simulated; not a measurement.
{"series": "Be on Si's site in different crystals, at a charge of −2, as a scatterer of heat", "what_changes": "the host, in order of its own conductivity", "about": "These values are gathered from the members' own records, and the series may have further members that aren't given here. A pair of members is compared in the methods that have both. The methods disagree on it if two put it in opposite orders, each by more than any stated margin, and it's otherwise too close to tell if one is within that margin. Signs are counted likewise. A percentage is null where the mean size is within the margin. Agreement between methods doesn't show that they're right.", "quantities": [{"quantity": "the thermal resistivity that 1e20 defects per cm³ add at 300 K, in m K/kW", "methods_and_checks": ["Each value is from VASP's force constants in that method, our T-matrix for one defect, and phono3py's Boltzmann equation, with our own sum over the three lowest branches. HSE06 and PBEsol take part of their force constants from r²SCAN, so the three aren't independent. Scattering by free carriers is left out, and for dopants that give them the measured added resistivity is typically four times r²SCAN's. For other impurities r²SCAN's is typically off by a factor of 1.6, either way. Both missed our pass mark of 1.5. Defects nearly always lower the conductivity, so the tally of signs says little here."], "members": [{"member": "ordered SiGe", "r²SCAN": 2.37, "HSE06": 2.32, "PBEsol": 2.82}, {"member": "Si", "r²SCAN": 1.51, "HSE06": 1.44, "PBEsol": 1.7}, {"member": "β-Si3N4", "note": "Our conductivity of pure β-Si3N4 is 1.5 to 2 times the measured one.", "r²SCAN": 1.3, "HSE06": 1.32, "PBEsol": 1.5}, {"member": "4H-SiC", "note": "It's at 2b (0.3333, 0.6667, 0.25).", "r²SCAN": 0.662, "HSE06": 0.655, "PBEsol": 0.691}, {"member": "3C-SiC", "r²SCAN": 0.624, "HSE06": 0.633, "PBEsol": 0.681}], "agreement": {"all methods": {"on_each_member's_sign": {"agree": 5, "disagree": 0}, "on_each_pair's_order": {"agree": 10, "disagree": 0}}, "HSE06 against r²SCAN": {"on_each_member's_sign": {"agree": 5, "disagree": 0}, "on_each_pair's_order": {"agree": 10, "disagree": 0}, "mean_difference": -0.0196, "mean_absolute_difference_as_percent_of_the_mean_size": 2.4, "mean_absolute_difference_in_changes_between_members_as_percent_of_their_mean_size": 5.5}, "PBEsol against r²SCAN": {"on_each_member's_sign": {"agree": 5, "disagree": 0}, "on_each_pair's_order": {"agree": 10, "disagree": 0}, "mean_difference": 0.185, "mean_absolute_difference_as_percent_of_the_mean_size": 14.3, "mean_absolute_difference_in_changes_between_members_as_percent_of_their_mean_size": 22.7}}}, {"quantity": "the fall in the conductivity, as a mean over directions, at 300 K with 1e20 defects per cm³, in per cent", "methods_and_checks": ["Each value is from VASP's force constants in that method, our T-matrix for one defect, and phono3py's Boltzmann equation, with our own sum over the three lowest branches. HSE06 and PBEsol take part of their force constants from r²SCAN, so the three aren't independent. Scattering by free carriers is left out, and for dopants that give them the measured added resistivity is typically four times r²SCAN's. For other impurities r²SCAN's is typically off by a factor of 1.6, either way. Both missed our pass mark of 1.5. Defects nearly always lower the conductivity, so the tally of signs says little here."], "members": [{"member": "ordered SiGe", "r²SCAN": 23.3, "HSE06": 23.7, "PBEsol": 23.2}, {"member": "Si", "r²SCAN": 19.4, "HSE06": 19.4, "PBEsol": 17.8}, {"member": "β-Si3N4", "note": "Our conductivity of pure β-Si3N4 is 1.5 to 2 times the measured one.", "r²SCAN": 21.2, "HSE06": 21.4, "PBEsol": 19.8}, {"member": "4H-SiC", "note": "It's at 2b (0.3333, 0.6667, 0.25).", "r²SCAN": 21.4, "HSE06": 22.9, "PBEsol": 22.3}, {"member": "3C-SiC", "r²SCAN": 22.9, "HSE06": 24.6, "PBEsol": 24.0}], "agreement": {"margin": 1.0, "all methods": {"on_each_member's_sign": {"agree": 5, "disagree": 0}, "on_each_pair's_order": {"agree": 7, "disagree": 0, "too_close_to_tell": 3}}, "HSE06 against r²SCAN": {"on_each_member's_sign": {"agree": 5, "disagree": 0}, "on_each_pair's_order": {"agree": 7, "disagree": 0, "too_close_to_tell": 3}, "mean_difference": 0.76, "mean_absolute_difference_as_percent_of_the_mean_size": 3.5, "mean_absolute_difference_in_changes_between_members_as_percent_of_their_mean_size": 49.5}, "PBEsol against r²SCAN": {"on_each_member's_sign": {"agree": 5, "disagree": 0}, "on_each_pair's_order": {"agree": 7, "disagree": 0, "too_close_to_tell": 3}, "mean_difference": -0.22, "mean_absolute_difference_as_percent_of_the_mean_size": 4.7, "mean_absolute_difference_in_changes_between_members_as_percent_of_their_mean_size": 81.1}}}, {"quantity": "the guest's mean stiffness against being moved alone, as a change in per cent from that of the atom that it replaces", "methods_and_checks": ["Each value is from VASP's force constants in that method, our T-matrix for one defect, and phono3py's Boltzmann equation, with our own sum over the three lowest branches. HSE06 and PBEsol take part of their force constants from r²SCAN, so the three aren't independent. Scattering by free carriers is left out, and for dopants that give them the measured added resistivity is typically four times r²SCAN's. For other impurities r²SCAN's is typically off by a factor of 1.6, either way. Both missed our pass mark of 1.5."], "members": [{"member": "ordered SiGe", "r²SCAN": -32.0, "HSE06": -31.0, "PBEsol": -28.0}, {"member": "Si", "r²SCAN": -30.0, "HSE06": -29.0, "PBEsol": -25.0}, {"member": "β-Si3N4", "note": "Our conductivity of pure β-Si3N4 is 1.5 to 2 times the measured one.", "r²SCAN": -65.0, "HSE06": -64.0, "PBEsol": -62.0}, {"member": "4H-SiC", "note": "It's at 2b (0.3333, 0.6667, 0.25).", "r²SCAN": -60.0, "HSE06": -59.0, "PBEsol": -58.0}, {"member": "3C-SiC", "r²SCAN": -61.0, "HSE06": -60.0, "PBEsol": -59.0}], "agreement": {"margin": 2.0, "all methods": {"on_each_member's_sign": {"agree": 5, "disagree": 0}, "on_each_pair's_order": {"agree": 8, "disagree": 0, "too_close_to_tell": 2}}, "HSE06 against r²SCAN": {"on_each_member's_sign": {"agree": 5, "disagree": 0}, "on_each_pair's_order": {"agree": 8, "disagree": 0, "too_close_to_tell": 2}, "mean_difference": 1.0, "mean_absolute_difference_as_percent_of_the_mean_size": 2.0, "mean_absolute_difference_in_changes_between_members_as_percent_of_their_mean_size": 0.0}, "PBEsol against r²SCAN": {"on_each_member's_sign": {"agree": 5, "disagree": 0}, "on_each_pair's_order": {"agree": 8, "disagree": 0, "too_close_to_tell": 2}, "mean_difference": 3.2, "mean_absolute_difference_as_percent_of_the_mean_size": 6.5, "mean_absolute_difference_in_changes_between_members_as_percent_of_their_mean_size": 8.1}}}]}